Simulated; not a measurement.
{"formula": "BiCrIrO6", "space_group": "P4_2nm", "property": "Bader charges", "method": {"name": "r²SCAN+U (U = 1 eV on Cr), with Bader's analysis of the density", "program": "our DFT code", "known_error": "In our tests on over 100 crystals, our DFT code's and VASP's mean charges of an element differed by 0.01 e in the median, and by about 0.3 e at most, in perchlorates, where our DFT code's match a calculation with all the electrons."}, "notes": ["A Bader charge is not an oxidation state: in a salt it's usually smaller, and in an alloy it also counts how the atoms share the space.", "Our own script averages the atoms' charges, and gives any maximum of the density on a bond between two like atoms of a non-metal or metalloid to those atoms.", "Electrons between the atoms, as in an electride, count as an atom's unless the density has a maximum there.", "The values leave out spin–orbit coupling.", "The remaining notes are on the crystal's structure and ground state.", "The magnetic orders were compared without spin–orbit coupling, which is strong on Ir, and can change which is lowest.", "r²SCAN+U can choose the wrong magnetic order, or give one to a crystal that really has none."], "caution": "The crystal's structure or ground state is in some doubt; see the notes after the results.", "structure": {"cell": {"a": 4.664, "c": 9.565}, "sites": [["Bi", "2a", 0, 0, 0], ["Cr", "2a", 0, 0, 0.3324], ["Ir", "2a", 0, 0, 0.6674], ["O", "4c", 0.1778, 0.1778, 0.498], ["O", "4c", 0.1986, 0.1986, 0.8223], ["O", "4c", 0.2035, 0.2035, 0.1775]], "relaxed_in": "r²SCAN+U (U = 1 eV on Cr)", "starting_structure": "a calculated one from the Alexandria database"}, "values": {"mean_charges_e": {"Bi": 2.47, "Cr": 1.95, "Ir": 1.96, "O": -1.06}, "mean_basin_volumes_Å3": {"Bi": 13.4, "Cr": 7.8, "Ir": 11.9, "O": 11.8}}, "ground_state": {"method": "r²SCAN+U", "program": "our DFT code", "energy_above_hull_meV_per_atom": 101, "magnetic_order": "ferrimagnetic"}, "notes_on_the_results": {"notes": ["The remaining notes are on the crystal's structure and ground state.", "The crystal comes out as a metal with its U, which suits insulators: a U favours moments, and an order of charges or orbitals that would open a gap can be missed."]}, "run_times": {"this_property": ["Our DFT code, r²SCAN+U single point with Bader charges (18 atoms, 486 k-points, spin-polarised): 50 s on 16 vCPUs (AMD EPYC)."]}}